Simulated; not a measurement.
{"title": "Co-reactant's ligand exchange, on amorphous SiO₂ with 4.1 OH per nm²: first SiH₂(NEt₂)₂ binds at O–H and loses NEt₂ as HNEt₂; and in this step H₂O replaces the grafted group's NEt₂ with OH, releasing HNEt₂", "sort": "co-reactant's ligand exchange", "process": "Steps of this sort occur in a co-reactant's half-cycle of atomic layer deposition. These molecules and this surface are one of many combinations that were calculated for comparison, and need not be a working process.", "equation": "O–SiH₂(NEt₂)* + H₂O → O–SiH₂(OH)* + HNEt₂", "notation": "A star marks what is bound to the surface. The atoms before a grafted atom count the surface's hydrogens that its ligands have taken, and it may be bonded to more. NEt₂ is diethylamido.", "surface": "amorphous SiO₂ with 4.1 OH per nm², carrying the product of O–H* + SiH₂(NEt₂)₂ → O–SiH₂(NEt₂)* + HNEt₂. Its Si atom is bonded to one O of the face's own", "molecules": ["SiH₂(NEt₂)₂, bis(diethylamino)silane (BDEAS)", "H₂O, water", "HNEt₂, diethylamine"], "series": [{"series": "on several surfaces: first SiH₂(NEt₂)₂ binds at X–H and loses NEt₂ as HNEt₂; and in this step H₂O replaces the grafted group's NEt₂ with OH, releasing HNEt₂", "what_changes": "the surface", "here": "amorphous SiO₂ with 4.1 OH per nm²"}, {"series": "on amorphous SiO₂ with 4.1 OH per nm²: first SiH₂L₂ binds at O–H and loses L as HL; and in this step H₂O replaces the grafted group's L with OH, releasing HL", "what_changes": "the ligand L", "here": "NEt₂"}], "method": {"slab": "The slab was cut from a glass that the learned potential PET-MAD-S 1.6 quenched from the melt, and that r²SCAN+rVV10 relaxed to zero stress. Its lower part is held, and the cut bonds there are capped with H or OH. That potential chose which silanols to condense, and annealed the top, and r²SCAN+rVV10 then chose among several forms. This is one patch of 1.5 nm² of one glass, whose sites differ from each other and from other patches'. It has strained small rings, and hollows about 5 Å deep. For this record DFT relaxed all but the 34 held atoms of the slab's 118 (Si₃₀C₄H₂₃NO₆₀), in a periodic cell of 12.05 by 12.04 Å at 91° (1.45 nm²) that is 27.5 Å high.", "dft": "Plane-wave PAW DFT in our DFT code, with a cutoff of 540 eV (around which the plane waves fade out), the Γ point alone, Gaussian smearing of 0.01 eV and a dipole correction. Each gas is one molecule in a box, at the same cutoff. Structures were converged on r²SCAN+rVV10's own forces, to 0.03 eV/Å unless a doubt says otherwise, by our optimiser, in which a learned potential only chooses the next point. Each energy is then a single point with a search for lower electronic states, magnetic ones included. The values in HSE06-D3(BJ), rev-vdW-DF2, RPBE and ωB97M-V are such single points on r²SCAN+rVV10's structures, and not those methods' own minima or saddles. RPBE has no dispersion term, so can put a state that dispersion binds, as it does a large adsorbed molecule, far too high.", "search": "Paths were searched with the potential PET-MAD (PET-MAD-S 1.6, learned from r²SCAN without spin), with D3(BJ) added. From 2 choices of reacting atoms it relaxed 341 poses with the bonds half made, tried to climb from 51 of them to saddles, and drove the bonds from 30 other starts, and found 72 paths, repeats included. The choices were of these sorts: at the grafted Si, with the molecule's hydrogen going straight to the NEt₂; at the grafted Si, with the molecule's proton passed on by an OH bonded to one Si. A second learned potential made 140 further searches for saddles and relaxed 200 poses of the adsorbed gas. 5 of the lowest paths were then tried in DFT. A path, or another reaction altogether, may exist.", "zero_point_terms": "They are harmonic, from the vibrations of 14 atoms at and around the reacting bonds, with all the others held. Each is for r²SCAN+rVV10's own states, and needn't suit a method whose value is between others. None is given for a value whose free molecule isn't wholly among those atoms.", "warnings": "The optimiser's points go through the program's interface for dynamics, which can warn of a trajectory's energy whenever the search jumps to an unrelated structure. A real change of electronic state at a given structure shows against its single point, and is then listed as a doubt."}, "known_errors": ["This sort of step missed our check against measurements. Against 4 measured apparent activation energies, of silanes with silica's OH and of water with Al–CH₃, with zero-point terms added, r²SCAN+rVV10 was off by 0.27 eV on average (31% of their mean size), and too low in 2. On the same structures the error was 0.26 eV (30%) in HSE06-D3(BJ), 0.28 eV (33%) in rev-vdW-DF2, 0.48 eV (56%) in RPBE. Of 5 differences over 0.3 eV between those cases, r²SCAN+rVV10 had the right sign in 3, and was off by 0.45 eV (55%) on average. One reference was measured in supercritical CO₂, and one is our slope through two measured rates. No barrier of a metal precursor, or on a nitride, was checked. As a rough test of energies, one molecule's ligand exchanges in r²SCAN+rVV10 released this share of a whole cycle's measured heat, which includes the film's condensation: 72% for Al₂O₃.", "In 97 random steps of this kind, searched with one potential, a second search with twice the tries found a path more than 0.1 eV lower, or one with no barrier, in 16, where barriers averaged 0.9 eV. Three slower ones hadn't ended, and neither search can find a mechanism that wasn't among its routes.", "On our structures, mostly of non-metals, VASP's single points repeated 133 of r²SCAN+rVV10's barriers to 0.008 eV on average (1% of their mean size), and 159 reaction energies to 0.012 eV (1%). A finer k-mesh moved such values by under 0.01 eV on average (under 1%), and by 0.17 eV at most.", "Energies are electronic ones, extrapolated to no smearing, with no zero-point, thermal or entropy terms and no spin–orbit coupling. They hold for this slab and coverage, and the slab's size wasn't varied for this case."], "reacting_bonds": {"where_the_product's_search_began": "at the grafted Si, with the molecule's hydrogen going straight to the NEt₂", "bonds_to_form": ["H120–N106", "Si101–O119"], "bonds_to_break": ["O119–H120"], "bonds_free_to_break_or_stay": ["Si101–N106"]}, "outcome": "No path for this step was found, so the barrier is unknown. One search ended thus: “The search hadn't ended after 540 DFT calculations.” The product is the lowest that a separate search with the potential found, relaxed by DFT.", "values": [{"quantity": "barrier", "definition": "No path was found.", "eV": null}, {"quantity": "adsorption energy", "definition": "The energy of the adsorbed complex less that of the reactants apart. It's negative where the gas binds, before it reacts. Only places near the reacting sites were searched.", "eV": {"r²SCAN+rVV10": -0.44, "HSE06-D3(BJ)": -0.4, "rev-vdW-DF2": -0.39, "RPBE": -0.13, "ωB97M-V": -0.37}, "agreement": "The slab's 4 methods with dispersion agree on the sign, and span 0.07 eV, or 16% of r²SCAN+rVV10's value. RPBE, without dispersion, has the same sign as r²SCAN+rVV10.", "zero_point_term_to_add_eV": {"r²SCAN+rVV10": 0.11}}, {"quantity": "reaction energy", "definition": "The energy of the products apart less that of the reactants apart. It's negative where the step releases energy.", "eV": {"r²SCAN+rVV10": -0.27, "HSE06-D3(BJ)": -0.22, "rev-vdW-DF2": -0.23, "RPBE": -0.82, "ωB97M-V": -0.25}, "agreement": "The slab's 4 methods with dispersion agree on the sign, and span 0.05 eV, or 19% of r²SCAN+rVV10's value. RPBE, without dispersion, has the same sign as r²SCAN+rVV10."}], "states": {"about": "All of these are r²SCAN+rVV10's, unless a key names another method. An atom's number is its place in the cell, and a bonded neighbour is any atom within about 1.3 times the sum of the covalent radii, which at a saddle can be a mere contact. Energies count from the surface before the step, with any arriving gas far away. Stiff vibrations are the harmonic ones above 1300 cm⁻¹, of the atoms around the reacting bonds alone. A slab's gap and edges are those of the whole thin slab at its k-points, surface states and underside included, so they aren't the material's own. Where a molecule has no bound empty level, its LUMO is a state of its box. The dipole is the whole cell's, and is positive where its positive end is on top.", "in_order": [{"state": "the surface before the step", "is": "a minimum", "lengths_Å": {"Si101–N106": 1.76}, "bonded_neighbours_Å": {"Si101": "H102 1.48, H103 1.48, O92 1.63, N106 1.76", "N106": "C105 1.48, C107 1.49, Si101 1.76"}, "bader_charges_e": {"Si101": 3.05, "N106": -1.5}, "gap_eV": {"r²SCAN+rVV10": 4.85, "HSE06-D3(BJ)": 5.76}, "band_edges_from_the_vacuum_eV": {"r²SCAN+rVV10": {"highest_filled": -6.59, "lowest_empty": -1.74}, "HSE06-D3(BJ)": {"highest_filled": -7.26, "lowest_empty": -1.5}}, "dipole_e_Å": -0.35}, {"state": "the arriving gas", "is": "a molecule of H₂O", "lengths_Å": {"O119–H120": 0.96}, "stiff_vibrations_per_cm": [1642, 3811, 3913], "bonded_neighbours_Å": {"O119": "H120 0.96, H121 0.96", "H120": "O119 0.96"}, "bader_charges_e": {"O119": -1.13, "H120": 0.57}, "homo_lumo_gap_eV": {"r²SCAN+rVV10": 7.22, "HSE06-D3(BJ)": 7.97}}, {"state": "the adsorbed complex", "is": "a minimum off the path, the lowest that was found with the gas whole, which may lie at another site", "energy_eV": -0.44, "lengths_Å": {"O119–H120": 0.98, "O119–H96": 1.66, "H120–O99": 1.78}, "bonded_neighbours_Å": {"H96": "O95 0.99", "O99": "H100 1.02, Si79 1.61", "O119": "H121 0.96, H120 0.98", "H120": "O119 0.98"}, "bader_charges_e": {"H96": 0.65, "O99": -1.52, "O119": -1.19, "H120": 0.63, "sum over the atoms from the gas": 0.02}, "gap_eV": {"r²SCAN+rVV10": 4.85, "HSE06-D3(BJ)": 5.76}, "dipole_e_Å": -0.26}, {"state": "the surface after the step", "is": "a minimum", "lengths_Å": {"Si101–O119": 1.66}, "stiff_vibrations_per_cm": [2243, 2304, 3791], "bonded_neighbours_Å": {"Si101": "H102 1.47, H103 1.48, O92 1.63, O119 1.66", "O119": "H121 0.96, Si101 1.66"}, "bader_charges_e": {"Si101": 3.09, "O119": -1.44}, "gap_eV": {"r²SCAN+rVV10": 6.15, "HSE06-D3(BJ)": 7.27}, "band_edges_from_the_vacuum_eV": {"r²SCAN+rVV10": {"highest_filled": -8.39, "lowest_empty": -2.24}, "HSE06-D3(BJ)": {"highest_filled": -9.28, "lowest_empty": -2.01}}, "dipole_e_Å": -0.76}, {"state": "the leaving gas", "is": "a molecule of C₄H₁₁N", "lengths_Å": {"H120–N106": 1.02}, "bonded_neighbours_Å": {"N106": "H120 1.02, C107 1.45, C105 1.45", "H120": "N106 1.02"}, "bader_charges_e": {"N106": -1.04, "H120": 0.33}, "homo_lumo_gap_eV": {"r²SCAN+rVV10": 5.14, "HSE06-D3(BJ)": 5.57}}]}, "structures": {"about": "Positions in Å of the reacting groups and the atoms that hold them, with the vacuum along +z. The slab is periodic in its plane, so two bonded atoms may be printed a cell apart. The minima and saddles are r²SCAN+rVV10's.", "the surface before the step": "O92 11.22 0.95 15.78; Si101 11.53 1.97 17.02; H102 10.29 2.67 17.45; H103 12.08 1.17 18.14; C104 14.73 1.84 15.95; C105 13.66 2.82 15.49; N106 12.67 3.21 16.53; C107 13.26 3.86 17.73; C108 14.11 5.08 17.40; H109 14.29 0.91 16.31; H110 15.35 2.25 16.75; H111 15.40 1.61 15.12; H112 14.13 3.73 15.11; H113 13.09 2.40 14.66; H114 12.42 4.16 18.37; H115 13.85 3.14 18.30; H116 15.02 4.81 16.86; H117 13.56 5.81 16.82; H118 14.42 5.56 18.33", "the surface after the step": "O92 11.29 0.95 15.74; Si101 12.69 1.68 16.15; H102 12.68 1.86 17.61; H103 13.83 0.88 15.65; O119 12.80 3.20 15.49; H121 13.31 3.30 14.68"}, "run_times": ["search for the lowest product with the learned potential PET-MAD and D3(BJ), 2 runs (121 to 134 atoms): 493 to 682 s each on 16 vCPUs (AMD EPYC, Intel Xeon).", "first guesses at the step's saddles with the learned potential PET-MAD and D3(BJ), 3 runs (121 to 134 atoms): 343 to 421 s each on 16 vCPUs (AMD EPYC, Intel Xeon).", "relaxations with a learned potential, and not DFT, 4 runs (105 to 121 atoms): 30 to 68 s each on one shared H100.", "checks of the proposed structures with the learned potential PET-MAD and D3(BJ), 4 runs (121 to 134 atoms): 97 to 416 s each on 8 vCPUs (AMD EPYC).", "r²SCAN+rVV10 relaxation in our DFT code, with the learned potential PET-MAD choosing the steps, 18 runs (101 to 121 atoms): 30 to 104 s each on 16 vCPUs (AMD EPYC).", "r²SCAN+rVV10 single point in our DFT code, with a search for lower electronic states, 18 runs (101 to 121 atoms): 40 to 94 s each on 16 vCPUs (AMD EPYC).", "r²SCAN+rVV10 relaxation of a molecule in our DFT code, with the learned potential PET-MAD choosing the steps (33 atoms): 34 s on 16 vCPUs (AMD EPYC).", "r²SCAN+rVV10 single point of a molecule in our DFT code, with a search for lower electronic states (33 atoms): 33 s on 16 vCPUs (AMD EPYC).", "search for the step's paths with the learned potential PET-MAD and D3(BJ), 2 runs (121 atoms): 3,527 to 4,144 s each on 16 vCPUs (AMD EPYC, Intel Xeon).", "searches for saddles and their ends with a learned potential, and not DFT, 6 runs (121 atoms): 18 to 424 s each on one shared H100.", "turning groups about their bonds, with no energies, 2 runs: 2 s each on 4 vCPUs (AMD EPYC).", "r²SCAN+rVV10 relaxation of a molecule in our DFT code, with the learned potential PET-MAD choosing the steps, 3 runs (3 to 16 atoms): 12 to 41 s each on 8 vCPUs (AMD EPYC, Intel Xeon).", "r²SCAN+rVV10 single point of a molecule in our DFT code, with a search for lower electronic states, 3 runs (3 to 16 atoms): 15 to 50 s each on 8 vCPUs (AMD EPYC, Intel Xeon).", "r²SCAN+rVV10 search for saddles and their ends in our DFT code, with the learned potential PET-MAD choosing the steps, 2 runs (121 atoms): 7,705 to 9,730 s each on 16 vCPUs (AMD EPYC).", "rev-vdW-DF2 single point of a molecule in our DFT code, with a search for lower electronic states, 2 runs (3 to 16 atoms): 11 to 33 s each on 8 vCPUs (AMD EPYC).", "RPBE single point of a molecule in our DFT code, with a search for lower electronic states, 2 runs (3 to 16 atoms): 6 to 20 s each on 8 vCPUs (AMD EPYC).", "HSE06-D3(BJ) single point of a molecule in our DFT code, with a search for lower electronic states, 2 runs (3 to 16 atoms): 12 to 44 s each on 8 vCPUs (AMD EPYC).", "ωB97M-V single point of a molecule in our DFT code, with a search for lower electronic states, 2 runs (3 to 16 atoms): 34 to 103 s each on 8 vCPUs (AMD EPYC, Intel Xeon).", "rev-vdW-DF2 single point in our DFT code, with a search for lower electronic states, 4 runs (105 to 121 atoms): 33 to 56 s each on 16 vCPUs (AMD EPYC).", "RPBE single point in our DFT code, with a search for lower electronic states, 4 runs (105 to 121 atoms): 21 to 34 s each on 16 vCPUs (AMD EPYC).", "HSE06-D3(BJ) single point in our DFT code, with a search for lower electronic states, 4 runs (105 to 121 atoms): 14 to 17 s each on one H200.", "ωB97M-V single point in our DFT code, with a search for lower electronic states, 4 runs (105 to 121 atoms): 25 to 32 s each on one H200.", "r²SCAN+rVV10 force constants by finite differences in our DFT code, 4 runs (105 to 121 atoms): 484 to 928 s each on 16 vCPUs (AMD EPYC, Intel Xeon).", "r²SCAN+rVV10 force constants by finite differences in our DFT code, 2 runs (3 to 16 atoms): 35 to 248 s each on 8 vCPUs (AMD EPYC)."]}